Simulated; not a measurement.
{"formula": "Ag2HgRhF8", "space_group": "P2/m", "property": "band gap", "method": {"name": "HSE06, without phonons or spin–orbit coupling", "program": "dft", "known_error": "In our one test on a magnet of a 4d or 5d metal HSE06's gap was about 2 eV wider than the measured one, and in 44 magnetic insulators of 3d metals it missed by 0.7 eV on average."}, "notes": ["The least direct gap is taken within one spin.", "HSE06 with spin–orbit coupling isn't set up here for magnets.", "Spin–orbit coupling, which is left out, may change this gap.", "An atomic sphere holds only a third to three quarters of a 4d or 5d ion's spin.", "Coordinates of k are in the reciprocal axes of the conventional cell.", "The remaining notes are on the crystal's structure and ground state.", "Without a U, r²SCAN can turn an insulating oxide or halide with moments into a metal.", "The magnetic orders were compared without spin–orbit coupling, which is strong on Rh, and can change which is lowest.", "r²SCAN can give a metal moments that are too large, or that the real one lacks, and can choose the wrong order."], "caution": "The crystal's structure or ground state is in some doubt; see the notes after the results.", "structure": {"cell": {"a": 4.748, "b": 7.224, "c": 5.204, "beta": 94}, "sites": [["Ag", "2i", 0, 0.2598, 0], ["Hg", "1g", 0.5, 0, 0.5], ["Rh", "1h", 0.5, 0.5, 0.5], ["F", "2m", 0.1417, 0, 0.2436], ["F", "2n", 0.1588, 0.5, 0.2736], ["F", "4o", 0.3694, 0.2983, 0.7134]], "relaxed_in": "r²SCAN", "starting_structure": "a calculated one from the Alexandria database"}, "values": {"band_gap_eV": 0.28, "gap_type": "indirect, but nearly direct", "valence_top_at": "zone-boundary point k = (0.5, 0, 0)", "conduction_bottom_at": "zone-boundary point k = (0.5, 0.5, 0)", "least_direct_gap_eV": 0.3, "least_direct_gap_at": "zone-boundary point k = (0.5, 0, 0)", "band_gap_with_spin_orbit_eV": null, "sizes_of_the_largest_moments_within_atomic_spheres_μB": {"Rh": 0.48}}, "ground_state": {"method": "r²SCAN", "program": "dft", "energy_above_hull_meV_per_atom": 13, "band_gap_eV": 0.0, "band_gap_with_spin_orbit_eV": 0.0, "magnetic_order": "ferromagnetic", "kind_of_order_is_decided_in_this_method": false}, "notes_on_the_results": {"notes": ["Both edges belong to the minority spin.", "The remaining notes are on the crystal's structure and ground state.", "The magnetic order is undecided, since the lowest states are too close to rank with confidence.", "The ground state's Fermi level lies about 0.4 eV below a gap of about 1.1 eV, with 1 hole between them for every 12 atoms."]}, "run_times": {"this_property": ["HSE06 single point with band energies, 3 runs (12 atoms, 90 k-points, spin-polarised): from 40 s (bands at 13 k-points) to 2.3 min (bands at 5 k-points) on 16 vCPUs, summing to 4.8 min.", "PBEsol+U single point, 6 runs (12 atoms, 20 k-points, spin-polarised): 8 to 21 s each on 4 vCPUs (Intel Xeon), summing to 82 s.", "PBEsol+U search for the lowest filling of the orbitals (12 atoms, 20 k-points, spin-polarised, light settings): 1.7 min on 4 vCPUs (Intel Xeon).", "Together these used 88 vCPU-minutes."]}}